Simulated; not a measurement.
{"formula": "Li3Fe2(PO4)3", "space_group": "P2_1/c", "property": "refractive index and optical absorption", "method": {"name": "r²SCAN+U by independent particles, moved to HSE06's gap, without excitons, local fields, phonons or spin–orbit coupling", "program": "dft", "known_error": "We have no test on magnets, and in our tests on 54 other crystals with direct gaps over 1.2 eV, it missed the refractive index measured below the gap by 3% on average."}, "notes": ["In a magnet one shift for all transitions is crude, and those within an ion's own shell, which colour many such crystals, are missing.", "The onsets share the error of HSE06's gap. In our tests on 44 magnetic insulators of 3d metals, HSE06 missed the measured gap, mostly an edge of absorption, by 0.7 eV on average, and was usually too wide.", "The remaining notes are on the crystal's structure and ground state.", "In our tests on oxides, the gap in r²SCAN with a U missed measured ones by 0.5 eV on average, and was about as often too wide as too narrow.", "r²SCAN+U can choose the wrong magnetic order, or give one to a crystal that really has none."], "values": {"refractive_index_at_long_wavelengths": 1.72, "electronic_permittivity": 2.95, "refractive_index_at_589_nm": 1.76, "refractive_index_at_589_nm_by_polarisation": {"perpendicular to the bc plane": 1.75, "along b": 1.76, "along c": 1.77}, "birefringence_at_long_wavelengths": 0.014, "birefringence_at_589_nm": 0.016, "abbe_number": 23, "onset_of_direct_absorption_at_1_per_μm_eV": 4.0, "onset_above_band_gap_eV": 0.04, "onset_of_direct_absorption_at_10_per_μm_eV": 4.24, "direct_absorption_at_589_nm_per_μm": 0, "efficiency_of_an_ideal_solar_cell_0.5_μm_thick_by_direct_absorption_percent": 0.0}, "structure": {"cell": {"a": 8.64, "b": 8.656, "c": 14.846, "beta": 125.39}, "sites": [["Li", "4e", 0.0372, 0.2297, 0.3183], ["Li", "4e", 0.345, 0.5636, 0.2875], ["Li", "4e", 0.384, 0.2314, 0.1854], ["Fe", "4e", 0.1338, 0.5438, 0.3895], ["Fe", "4e", 0.3656, 0.5407, 0.1059], ["P", "4e", 0.0402, 0.0994, 0.6473], ["P", "4e", 0.2528, 0.6099, 0.6482], ["P", "4e", 0.4571, 0.2442, 0.0036], ["O", "4e", 0.0105, 0.2416, 0.1801], ["O", "4e", 0.0648, 0.5257, 0.2292], ["O", "4e", 0.0938, 0.597, 0.6647], ["O", "4e", 0.1226, 0.5549, 0.9688], ["O", "4e", 0.1766, 0.5877, 0.5275], ["O", "4e", 0.2328, 0.0978, 0.6622], ["O", "4e", 0.267, 0.1611, 0.9239], ["O", "4e", 0.3414, 0.726, 0.1865], ["O", "4e", 0.3807, 0.6298, 0.4239], ["O", "4e", 0.4083, 0.0134, 0.2174], ["O", "4e", 0.4373, 0.1633, 0.5853], ["O", "4e", 0.4927, 0.1535, 0.4339]], "relaxed_in": "r²SCAN+U (U = 2.5 eV on Fe)", "starting_structure": "a calculated one from the Materials Project"}, "ground_state": {"method": "r²SCAN+U", "program": "dft", "energy_above_hull_meV_per_atom": 0, "magnetic_order": "antiferromagnetic"}, "notes_on_the_results": {"notes": ["Every transition is moved up by 1.17 eV, which makes the least direct gap 3.97 eV, as in HSE06. That is also its band gap.", "The transition across r²SCAN+U's least direct gap, at Γ, is weak: its Kane energy 2|p|²/m is 0.05 eV, as a mean over polarisations. That is summed over the 3 transitions within about 0.03 eV of the lowest. No transition at that point up to 3.0 eV higher has a mean Kane energy of 1 eV.", "Some polarisation reaches 1 per μm at 3.98 eV, and at 4.09 eV all of them do, a spread of 0.11 eV. The first polarisation lies along b and the last nearly perpendicular to the ab plane, 90° apart.", "Up to 11 eV, the mean ε₂, smoothed by 0.1 eV, has peaks of 2.4 at 4.5 eV, 2.0 at 5.2 eV and 1.1 at 6.6 eV."]}, "run_times": {"this_property": ["HSE06 single point with band energies (80 atoms, 4 k-points, bands at 5 k-points, spin-polarised): 56 s on 32 vCPUs (AMD EPYC).", "r²SCAN+U single point with independent-particle optics (80 atoms, 48 k-points, 24-point k-mesh for the optics, 504 bands, k·p interpolation between the k-points, spin-polarised): 7.2 min on 16 vCPUs (Intel Xeon).", "r²SCAN+U single point with independent-particle optics (80 atoms, 48 k-points, 1 k-point for the optics, 156 empty bands, spin-polarised): 8.2 min on 16 vCPUs (Intel Xeon).", "Together these used 4.6 vCPU-hours."]}}